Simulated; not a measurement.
{"formula": "BaSO4", "space_group": "Pnma", "property": "relaxed structure and ground state", "method": {"name": "BEEF-vdW", "program": "VASP 6.6.1", "in_general": "The crystal is relaxed with density functional theory in VASP, a plane-wave PAW code, using BEEF-vdW, a nonlocal van der Waals functional that was trained on molecules, solids and surfaces, with spin. DFT starts from a learned potential's guess (PET-MAD or PET-OMat) where that lies near the starting structure, and from the starting structure too where the guess goes far. A few collinear magnetic orders are tried wherever a moment survives, and the relaxation keeps the starting symmetry unless such an order lowers it. All this is at 0 K, for perfectly ordered crystals, without zero-point energy, spin–orbit coupling or a Hubbard U. VASP gives the energies, forces and stresses, and our own optimiser moves the atoms and the cell, with the stress corrected for the finite cutoff."}, "structure": {"cell": {"a": 9.027, "b": 5.595, "c": 7.302}, "sites": [["Ba", "4c", 0.1852, 0.25, 0.1571], ["S", "4c", 0.0627, 0.25, 0.6896], ["O", "4c", 0.1833, 0.25, 0.5505], ["O", "4c", 0.4139, 0.25, 0.8938], ["O", "8d", 0.08, 0.0329, 0.8094]], "relaxed_in": "BEEF-vdW", "starting_structure": "a measured one from the Crystallography Open Database", "before_relaxation": {"space_group": "Pnma", "cell": {"a": 8.881, "b": 5.454, "c": 7.157}, "sites": [["Ba", "4c", 0.1845, 0.25, 0.1584], ["S", "4c", 0.0625, 0.25, 0.691], ["O", "4c", 0.1824, 0.25, 0.5501], ["O", "4c", 0.412, 0.25, 0.8927], ["O", "8d", 0.0806, 0.0301, 0.8111]]}}, "values": {"volume_Å3_per_atom": 15.37, "density_g_per_cm3": 4.2, "formation_energy_eV_per_atom": -2.265, "band_gap_eV": 6.22, "least_direct_gap_eV": 6.28, "magnetic_order": "none"}, "measured": ["Measured at 293 K: a = 8.881 Å, b = 5.454 Å and c = 7.157 Å (Paulsen et al., Zeitschrift für Kristallographie - New Crystal Structures, 2023; COD 8107510). The relaxed volume is 6.4% larger. In the measured cell, the relaxed fractional coordinates put every atom within 0.02 Å of its measured place."], "notes_on_the_results": {"notes": ["Relaxed BaSO₄: space group Pnma, 24 atoms in the primitive cell, 15.37 Å³ per atom, 4.20 g/cm³", "Neighbours: Ba has 12 O at 2.82 to 3.41 Å. S has 4 O (1 at 1.47, 1 at 1.49 and 2 at 1.51 Å). O1 has 1 S at 1.49 Å and 3 Ba (1 at 2.87 and 2 at 3.14 Å). O2 has 1 S at 1.47 Å and 3 Ba (1 at 2.82 and 2 at 3.41 Å). O3 has 1 S at 1.51 Å and 3 Ba (1 at 2.87, 1 at 2.88 and 1 at 2.97 Å). The shortest Ba–S distance is 3.59 Å.", "Formation energy: −2.265 eV per atom, from bcc Ba (space group Im-3m), orthorhombic S₈ (space group Fddd) and O₂ molecules.", "Magnetism: no moments survive from a start with parallel spins.", "Band gap (BEEF-vdW): 6.22 eV, indirect, from a point near k = (0, 0, 0.33) to Γ. At their nearest, the two edges' k-points lie 0.29 Å⁻¹ apart. The least direct gap is 6.28 eV, at Γ. Here k is in the reciprocal axes of the conventional cell."]}, "run_times": {"this_calculation": ["The learned potential PET-MAD, first guess at the structure, which DFT may not use (24 atoms): 11 s on 4 vCPUs (Intel Xeon).", "VASP, BEEF-vdW single point, 2 runs (24 atoms): 65 s (18 k-points, spin-polarised, light settings) and 1.7 min (60 k-points) on 32 vCPUs.", "The learned potential PET-OMat, finite-difference Hessian to precondition DFT's relaxation (24 atoms): 11 s on 4 vCPUs (Intel Xeon).", "VASP, BEEF-vdW relaxation (24 atoms, 18 k-points, 4 steps): 3.2 min on 32 vCPUs (AMD EPYC).", "VASP, BEEF-vdW single point with band energies (24 atoms, 24 k-points, bands at 68 k-points): 3.6 min on 32 vCPUs (AMD EPYC).", "Together these used 5.2 vCPU-hours."]}}